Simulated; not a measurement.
{"formula": "CsZnTiOF5", "space_group": "Imma", "property": "orbital make-up of the electronic states", "method": {"name": "r²SCAN, with Löwdin's projections of the states", "program": "our DFT code", "known_error": "In our tests on 61 crystals, our DFT code and VASP agreed within 0.05 eV on a centre and 1 point on a share nine times in ten, but another choice of orbitals often changes a share by 10 to 60% of itself, and typically moves a centre by 0.1 eV, or by 0.3 for an early metal's d and 0.7 for a metal's p."}, "notes": ["Our DFT code projects the states on free atoms' orbitals, made orthogonal by Löwdin's method, and our own script averages over energy, so counts and shares are approximate.", "A shell's centre is the mean energy of the middle 80% of its filled states, over all its element's atoms, and its marks are the means around their 10% and 90% points. Its count includes its share of the bonds, so a formally empty shell has one too.", "What a shell has below the lowest energy that is counted, as in the 2s bands of N, O and F, is left out, so its count can be short.", "In our tests against measurement (in arXiv:1505.05245 and arXiv:2007.11150), r²SCAN put the d states of Zn and Cd 1.6 to 3.2 eV too high.", "Energies are from the valence-band top, and states are counted down to −12 eV, or −17 for Cs 5p and Zn 3d. A shell may have gaps between its marks, so its centre is a mean and needn't be a level. Weight in a distant band can pull a mark far out, and the centre too.", "The shares of the highest filled and the lowest empty state are means over any states that are degenerate with them. Those within 0.3 eV can differ, since a flatter band nearby can outweigh that state.", "The rest of the states lies in shells that aren't named, such as most elements' outer s, or in no orbital, as between the atoms. Most metals' empty p shells aren't projected on, so their neighbours' counts and shares take in part of that weight.", "The empty d shell of Cs isn't projected on, so the other atoms' shares take in part of that weight.", "These states are calculated without spin–orbit coupling, which would split Cs 5p.", "The remaining notes are on the crystal's structure and ground state.", "In a wide-gap oxide of Ti, V, Nb, Ta, Mo or W, the gap in r²SCAN is typically 0 to 15% below the measured edge of absorption, by our tests."], "structure": {"cell": {"a": 7.232, "b": 7.329, "c": 10.487}, "sites": [["Cs", "4e", 0, 0.25, 0.6168], ["Zn", "4a", 0, 0, 0], ["Ti", "4c", 0.25, 0.25, 0.25], ["O", "4e", 0, 0.25, 0.29], ["F", "4e", 0, 0.25, 0.929], ["F", "16j", 0.2099, 0.0625, 0.1234]], "relaxed_in": "r²SCAN", "starting_structure": "a calculated one from the Materials Project"}, "values": {"filled_shells": {"Cs 5p": {"electrons_per_atom": 6.0, "centre_eV": -5.86, "lower_mark_eV": -6.1, "upper_mark_eV": -4.9}, "Zn 3d": {"electrons_per_atom": 10.0, "centre_eV": -3.2, "lower_mark_eV": -4.9, "upper_mark_eV": -1.2}, "Ti 3d": {"electrons_per_atom": 1.8, "centre_eV": -3.16, "lower_mark_eV": -5.2, "upper_mark_eV": -0.5}, "O 2p": {"electrons_per_atom": 4.9, "centre_eV": -0.99, "lower_mark_eV": -3.5, "upper_mark_eV": -0.2}, "F 2p": {"electrons_per_atom": 5.7, "centre_eV": -3.18, "lower_mark_eV": -5.1, "upper_mark_eV": -1.4}}, "shares_within_0.3_eV_of_the_valence_band_top_percent": {"O 2p": 72, "F 2p": 17, "Zn 3d": 6, "Ti 3d": 3, "the rest": 2}, "shares_within_0.3_eV_of_the_conduction_band_bottom_percent": {"Ti 3d": 87, "F 2p": 10, "O 2p": 1, "the rest": 2}, "shares_of_the_highest_filled_state_percent": {"O 2p": 55, "F 2p": 27, "Zn 3d": 17, "the rest": 1}, "shares_of_the_lowest_empty_state_percent": {"Ti 3d": 92, "F 2p": 7, "the rest": 1}}, "ground_state": {"method": "r²SCAN", "program": "our DFT code", "energy_above_hull_meV_per_atom": 22, "magnetic_order": "none"}, "notes_on_the_results": {"notes": ["The highest energy at which Cs 5p holds most of the states is −5.70 eV, with no empty range between that and the next filled states."]}, "run_times": {"this_property": ["Our DFT code, r²SCAN single point with density of states (18 atoms, 5×5×5 k-mesh, 11×11×11 k-mesh for the density of states): 26 s on 16 vCPUs (AMD EPYC)."]}}